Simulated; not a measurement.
{"formula": "SnGe3Te4", "space_group": "R3m", "property": "barrier to an ion's migration", "of": {"ion": "Sn", "charge": 2, "mechanism": "vacancy", "path": "the easiest"}, "method": {"name": "r²SCAN+rVV10 in a supercell, on paths from nudged elastic bands in the learned potential PET-MAD", "program": "The DFT code, with UPET 0.3.1 and ASE 3.30 for the paths", "known_error": "For doubly charged ions in crystals without moments we have compared only four barriers with measurements, which plain r²SCAN missed by 0.1 to 0.3 eV, three of them too low."}, "notes": ["The values leave out spin–orbit coupling.", "The remaining notes are on the crystal's structure and ground state.", "The ground state's two gaps alone don't show whether spin–orbit coupling has inverted the bands."], "caution": "The crystal's structure or ground state is in some doubt; see the notes after the results.", "values": {"barrier_eV": null}, "structure": {"cell": {"a": 8.494, "c": 11.069}, "sites": [["Sn", "3a", 0, 0, 0], ["Ge", "9b", 0.1666, 0.8334, 0.315], ["Te", "3a", 0, 0, 0.5189], ["Te", "9b", 0.1694, 0.8306, 0.8517]], "relaxed_in": "r²SCAN+rVV10", "starting_structure": "an ordered model of a disordered alloy, made by putting other elements into a structure from the Materials Project or the Crystallography Open Database and relaxing it with the learned potential PET-OMat"}, "ground_state": {"method": "r²SCAN+rVV10", "program": "dft", "energy_above_hull_meV_per_atom": 38, "magnetic_order": "none"}, "notes_on_the_results": {"notes": ["No barrier is given, since with the charge of Sn as a simple ion, the saddle's supercell has no gap left, so either that isn't its charge or the supercell is too small.", "The search ran in the learned potential PET-MAD, in a supercell of 64 atoms that repeats every 12.3 Å, with the crystal's lattice held. The vacancy is made by removing Sn²⁺, against a uniform background charge. The crystal's gap is too narrow to tell whether the vacancy keeps that charge, or passes some of it to the bands.", "Energies are counted from the vacancy's lowest form, and the potential's values, with the same correction for the cell's size, are in brackets. Those come from structures that the potential relaxed and DFT didn't. The hops calculated in r²SCAN+rVV10 are one of 6.14 Å along ⟨−1 1 1⟩, with its saddle at 1.75 eV (1.97); one of 8.49 Å along a, at 1.82 eV (1.99).", "For the lowest vacancy, DFT's energy is that of a structure which the potential relaxed and DFT didn't. The potential's own energies, on structures that it relaxed and DFT didn't, give 1.97 eV. Taken as they stand, DFT's give a path in all three directions at 1.75 eV, which includes −0.20 eV for the cell's size, from structures that the potential relaxed and DFT didn't. That figure fails a check, so it may be far off, and doesn't count as a value.", "In the supercell the potential has 2.17 eV for the saddle that limits its own easiest path, and on the same structures, with no atom moved, a second potential, PET-OMat, has 2.15 eV.", "The remaining notes are on the crystal's structure and ground state.", "In r²SCAN+rVV10, a gap as narrow as this crystal's is often half the real one, or less."]}, "run_times": {"this_property": ["The learned potential PET-MAD, relaxations and nudged elastic bands for a vacancy's hops (63 atoms, at least 3 paths, minima and saddles relaxed again with 255 atoms): 48 min on 16 vCPUs (AMD EPYC).", "The learned potential PET-MAD, finite-difference Hessian to precondition DFT's steps, 3 runs (63 atoms): 47 to 66 s each on 4 vCPUs (AMD EPYC), summing to 2.7 min.", "r²SCAN+rVV10 single point, 5 runs (63 atoms, 4 k-points, charged cell): 14 to 25 s each on 16 vCPUs (AMD EPYC), summing to 95 s.", "Together these used 13 vCPU-hours."]}}